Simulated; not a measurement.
{"formula": "LiCuP3O9", "space_group": "P2_12_12_1", "property": "relaxed structure and formation energy", "method": {"name": "r²SCAN", "program": "dft", "known_error": "On oxides and halides in our tests, it missed measured formation enthalpies by 0.07 eV per atom and volumes by 1% on average. Its competing phases and elements may have used any of our builds. Put on one zero, their energies agreed within 0.13 meV per atom in nine of ten, but about one magnetic run in fifty ended in another state."}, "notes": ["A learned potential took the relaxation's first steps, and DFT finished it. No distortion of lower symmetry was looked for, except any that an order of spins or orbitals brings, so the crystal may be unstable against one.", "The hull is built from a list of measured and predicted phases of these elements, in the same method. Most of those were relaxed by a learned potential and then loosely by DFT, which in a few left the potential's cell as it was.", "In our tests the cohesive energies of 22 transition metals missed by 0.4 eV per atom on average, and a compound carries its elements' errors in proportion.", "A label such as P1 counts that element's sites, in the structure's order.", "The formation energy is relative to bcc Li, fcc Cu, black P (measured enthalpies usually start from red P or else from white P, which lies higher) and O₂ molecules.", "r²SCAN can choose the wrong magnetic order, or give one to a crystal that really has none."], "caution": "Some of these results are doubtful; see the notes after them.", "structure": {"cell": {"a": 8.189, "b": 8.613, "c": 8.74}, "sites": [["Li", "4a", 0.1208, 0.0853, 0.112], ["Cu", "4a", 0.0968, 0.8623, 0.3842], ["P", "4a", 0.0449, 0.6856, 0.0496], ["P", "4a", 0.0682, 0.0593, 0.7344], ["P", "4a", 0.2231, 0.5737, 0.563], ["O", "4a", 0.0313, 0.1998, 0.6184], ["O", "4a", 0.0616, 0.0855, 0.3501], ["O", "4a", 0.0865, 0.8426, 0.1052], ["O", "4a", 0.111, 0.523, 0.7026], ["O", "4a", 0.1198, 0.6388, 0.4368], ["O", "4a", 0.1286, 0.9239, 0.6465], ["O", "4a", 0.1387, 0.3279, 0.1192], ["O", "4a", 0.1668, 0.1201, 0.866], ["O", "4a", 0.2099, 0.5906, 0.0106]], "relaxed_in": "r²SCAN", "before_relaxation": {"source": "a measured one from the Crystallography Open Database", "space_group": "P2_12_12_1", "cell": {"a": 8.197, "b": 8.613, "c": 8.703}, "sites": [["Li", "4a", 0.1278, 0.0795, 0.1044], ["Cu", "4a", 0.0969, 0.8616, 0.383], ["P", "4a", 0.0468, 0.6854, 0.0515], ["P", "4a", 0.0664, 0.0601, 0.7327], ["P", "4a", 0.2229, 0.5735, 0.5628], ["O", "4a", 0.03, 0.1977, 0.6177], ["O", "4a", 0.0632, 0.0849, 0.3463], ["O", "4a", 0.0882, 0.8412, 0.109], ["O", "4a", 0.1131, 0.5224, 0.7033], ["O", "4a", 0.1185, 0.6387, 0.4369], ["O", "4a", 0.1274, 0.9239, 0.6447], ["O", "4a", 0.14, 0.3283, 0.1215], ["O", "4a", 0.1655, 0.118, 0.8641], ["O", "4a", 0.2097, 0.5911, 0.014]]}}, "values": {"formation_energy_eV_per_atom": -2.157, "energy_above_hull_meV_per_atom": 0, "cohesive_energy_eV_per_atom": 5.1, "band_gap_eV": 1.57, "gap_is_direct": true, "least_direct_gap_eV": 1.57, "density_g_per_cm3": 3.31, "volume_Å3_per_atom": 11.01, "magnetic_order": "antiferromagnetic", "kind_of_order_is_decided_in_this_method": false, "net_moment_μB_per_formula_unit": 0.0, "dimensions_of_bonding": 3, "is_polar": false, "nearest_neighbours_Å": {"P–O": 1.48, "Cu–O": 1.95, "Li–O": 2.07}, "neighbours": {"Li": "6 O at 2.07 to 2.20 Å [LiO₆ octahedron, angles 81 to 97°]", "Cu": "6 O (4 at 1.95 to 1.99 and 2 at 2.37 to 2.45 Å) [CuO₆ octahedron, uneven bonds, angles 85 to 100°]", "P1, P2 and P3": "4 O at 1.48 to 1.62 Å", "O1, O4 and O9": "2 P at 1.59 to 1.62 Å (126 to 138° apart)", "O2, O5, O7 and O8": "1 P at 1.50 to 1.51 Å, 1 Cu at 1.95 to 1.99 Å and 1 Li at 2.07 to 2.20 Å", "O3 and O6": "1 P at 1.48 Å, 1 Li at 2.07 to 2.11 Å and 1 Cu at 2.37 to 2.45 Å"}, "shortest_distances_of_other_pairs_Å": {"Li–Cu": 2.98}, "lowest_mixture_of_other_formulas": [{"formula": "Li2CuP4O12", "space_group": "P-1", "share_of_atoms": 0.679, "formation_energy_eV_per_atom": -2.228, "structure_is_from": "the Materials Project"}, {"formula": "CuP2O6", "space_group": "C2/c", "share_of_atoms": 0.321, "formation_energy_eV_per_atom": -1.973, "structure_is_from": "the Materials Project"}], "energy_above_that_mixture_meV_per_atom": -12}, "measured": ["Measured at an unlisted temperature: a = 8.197 Å, b = 8.613 Å and c = 8.703 Å (Laügt et al., Acta Crystallographica B 28, 2352, 1972; COD 2107407). The relaxed volume is 0.3% larger. In the measured cell, the relaxed fractional coordinates put every atom within 0.11 Å of its measured place.", "Measured: volume 10.97 Å³/atom (diffraction)."], "notes_on_the_results": {"notes": ["The lowest orders that were compared lie within 1 meV per magnetic atom of each other, so in this method the crystal would order only below about 10 K, if at all, unless other pairs of spins couple more strongly.", "Through its 6 O, Li shares edges with 3 Cu, and corners with 6 P. Through its 6 O, Cu shares edges with 3 Li, and corners with 6 P. Through its 4 O, each P shares corners with 2 Li, 2 Cu and 2 P (P–O–P 126 to 138°).", "Another structure of this formula, a measured one (COD 1007028) in space group P-1, lies 11 meV per atom above the crystal.", "The relaxed crystal is itself among the listed phases, one from the Materials Project, and the Materials Project or the COD lists a sample in its space group.", "The magnetic order is undecided, since the lowest states are too close to rank with confidence.", "The gap depends on the order: in r²SCAN and on the same k-points, another state, with a net moment of 1.0 μB per formula unit, has a gap that is 0.09 eV narrower.", "The band gap is direct, at a point near k = (0.33, 0, 0). The valence bands are as high at the zone-boundary point k = (0.5, 0, 0), to within 0.01 eV. The conduction bands are as low at Γ, to within 0.01 eV. Here k is in the reciprocal axes of the conventional cell.", "Without a U, the gap in r²SCAN of a compound with moments on an open d shell can be several times too narrow."]}, "run_times": {"relaxation_and_ground_state": ["The learned potential PET-MAD, first guess at the structure, which DFT may not use (56 atoms): 21 s on 4 vCPUs (AMD EPYC).", "r²SCAN single point, 16 runs: from 11 s (56 atoms, 3×3×3 k-mesh, light settings) to 71 s (56 atoms, 72 k-points, spin-polarised) on 16 vCPUs (AMD EPYC), summing to 7.9 min.", "r²SCAN relaxation (56 atoms, 3×3×3 k-mesh, spin-polarised, 8 steps): 47 s on 16 vCPUs (AMD EPYC).", "r²SCAN single point with band energies, 2 runs (56 atoms, 72 k-points, spin-polarised): 99 s (bands at 56 k-points) and 1.8 min (bands at 40 k-points) on 16 vCPUs (AMD EPYC).", "Together these used 3.3 vCPU-hours."]}}